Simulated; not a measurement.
{"formula": "La4Ru2Cu", "space_group": "Cm", "property": "Mössbauer parameters", "of": {"nucleus": "99Ru"}, "method": {"name": "r²SCAN", "program": "dft", "known_error": "In our tests its isomer shifts missed 11 measured ones by 0.06 mm/s on average, of a range of 1.9."}, "notes": ["The parameters are for atoms at rest. Velocities are for the γ ray of 89.4 keV. The coupling is eQVzz, for the excited level's tabulated quadrupole moment Q of +231 mb (Stone, IAEA, INDC(NDS)-0833, 2021). A site's number counts its element's sites in the structure's order.", "The isomer shift is against Ru metal, from the density at the nucleus by a straight line that is fitted to the measured shifts of 11 sites. Four of those are complex ions, which we calculated in salts of our own choice. We haven't compared this nucleus's calculated couplings with measured ones."], "values": {"sites": {"Ru1": {"isomer_shift_mm_per_s": 0.05, "quadrupole_coupling_mm_per_s": 0.63, "Vzz_1e21_V_per_m2": 8.11, "asymmetry": 0.62, "Vzz_axis": "at 45° to its shortest bond (to La)"}, "Ru2": {"isomer_shift_mm_per_s": 0.26, "quadrupole_coupling_mm_per_s": -0.41, "Vzz_1e21_V_per_m2": -5.31, "asymmetry": 0.53, "Vzz_axis": "at 78° to its shortest bond (to La)"}, "Ru3": {"isomer_shift_mm_per_s": 0.19, "quadrupole_coupling_mm_per_s": -0.64, "Vzz_1e21_V_per_m2": -8.22, "asymmetry": 0.2, "Vzz_axis": "at 87° to its shortest bond (to La)"}}, "mean_isomer_shift_mm_per_s": 0.17}, "structure": {"cell": {"a": 12.345, "b": 8.504, "c": 7.814, "beta": 111.25}, "sites": [["La", "2a", 0, 0, 0], ["La", "2a", 0.0026, 0, 0.4771], ["La", "2a", 0.4885, 0, 0.4655], ["La", "2a", 0.504, 0, 0.0058], ["La", "4b", 0.2273, 0.2355, 0.3637], ["La", "4b", 0.242, 0.2257, 0.8656], ["Ru", "2a", 0.2589, 0, 0.121], ["Ru", "2a", 0.286, 0, 0.6414], ["Ru", "4b", 0.4524, 0.2488, 0.2193], ["Cu", "2a", 0.7842, 0, 0.6415], ["Cu", "2a", 0.7917, 0, 0.1344]], "relaxed_in": "r²SCAN", "starting_structure": "a calculated one from the Alexandria database"}, "ground_state": {"method": "r²SCAN", "program": "dft", "energy_above_hull_meV_per_atom": 75, "magnetic_order": "none"}, "notes_on_the_results": {"notes": ["By Löwdin's projections, Ru1's d orbitals hold 7.53 electrons, and dxy + dx²−y² − (dxz + dyz)/2 − dz² is −0.02, with z along the axis of Vzz; Ru2's d orbitals hold 7.58 electrons, and dxy + dx²−y² − (dxz + dyz)/2 − dz² is +0.04, with z along the axis of Vzz; Ru3's d orbitals hold 7.55 electrons, and dxy + dx²−y² − (dxz + dyz)/2 − dz² is +0.01, with z along the axis of Vzz. These counts move charge from anions to cations, so they compare only between sites with like neighbours, and to about 0.03 electron. A positive imbalance makes Vzz more positive, but uneven p orbitals, which aren't counted, often outweigh it."]}, "run_times": {"this_property": ["r²SCAN single point with electric field gradients, 2 runs (14 atoms): 51 s (240 k-points) and 99 s (540 k-points) on 16 vCPUs (Intel Xeon).", "r²SCAN single point (14 atoms, 240 k-points): 35 s on 16 vCPUs (AMD EPYC).", "Together these used 49 vCPU-minutes."]}}